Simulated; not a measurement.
{"property": "formation energy and charge levels of a defect in a 2D semiconductor or insulator", "host": "monolayer GaS (GaSe type)", "formula": "GaS", "defect": "Si on a site of S", "symbol": "Si_S", "series": ["Atoms on a site of S, in monolayer GaS, with what is put in changing", "Monolayers with Si on the site of an anion, with the host changing"], "method": "Plane-wave PAW DFT in our DFT code, on a free-standing monolayer that repeats only in its plane, with no symmetry and no vibrations. r²SCAN+rVV10 made 101 rough relaxations in a cell of 48 sites at one k-point, from different sites, remade bonds, random moves and net spins, and from the lowest neutral shapes among 120 relaxations in the learned potential PET-MAD and in another. r²SCAN+rVV10 relaxed the lowest few at each charge in the main cell of 144 sites at Γ, and HSE06, which has no dispersion here, relaxed the lowest few of those, and each charge's shape at the next. r²SCAN+rVV10 also tried HSE06's lowest. rev-vdW-DF2 relaxed only r²SCAN+rVV10's lowest, or failing that HSE06's. Each of these three functionals has its own lattice, which is held. Forces were brought under 0.025 eV/Å. The charges from −2 to +2 were tried. The screened hybrid is a single point on HSE06's structure. It is r²SCAN with a share of exact exchange that follows the sheet's calculated screening, from 15% at short range to 100% at long range. Spin–orbit coupling is only in the values that name it, which are single points with any moment along the normal. Each listed charge's lowest state in the main cell was tested by our DFT code's search for lower electronic states. A charged cell is corrected to a lone defect by our own form of the dielectric-slab correction (after Komsa and others, Phys. Rev. X 4, 031044), with r²SCAN+rVV10's static polarisabilities and the far atoms' potentials.", "lab_check_and_known_error": "This kind missed its lab check for levels, sites and ionisation energies, and passed it for the type of doping. The levels were measured by tunnelling in Mo and W dichalcogenides on substrates, while these sheets are free, and are themselves uncertain by 0.1 to 0.35 eV. With spin–orbit shifts added, HSE06's one-electron levels missed 21 measured depths by 0.30 eV on average (14% of the gap, against a mark of 10%), mostly by being shallower, and ordered 87% of clearly different pairs rightly. Its charge transition levels missed 12 by 0.29 eV (15%), the screened hybrid's by 0.27 (14%), and both ordered only 55% rightly. HSE06 had the measured type of doping in 24 of 26 cases, and the site, shape or spin in 10 of 14, some of them measured on thicker crystals, and two hosts' ionisation energies missed by 3% on average. Before doubtful measurements were set aside those were 25 of 29, 10 of 15 and, for three hosts, 6%. No formation energy was checked against a measurement. In r²SCAN+rVV10, and mostly in Mo and W dichalcogenides, a cell about twice as large moved formation energies and levels by 0.02 eV on average (under 1% of the mean energy or gap), though a shallow carrier's can move by 0.2. In that functional VASP repeated 49 formation energies to 0.02 eV on average (0.7% of their mean size), and 99 levels to under 0.01 eV (0.3% of the gap). In 59 cases from across this kind, a search with three times the starts found an HSE06 state that was over 0.1 eV lower (4% of a typical gap) at 10 of 195 charges, by up to 0.85 eV, though at none in a Mo or W dichalcogenide.", "definitions": "A defect counts as named while its guests stay near their sites and no other atom leaves its own by most of a bond. Other defects of the same atoms, such as swaps, weren't searched in full. Charge transition levels are thermodynamic, between the lowest shapes and spins found at each charge, and include the weakly screened energy of charging a sheet in vacuum. Of the band gaps, only the screened hybrid's and G₀W₀'s have that energy too, so a level just beyond another method's edge (a negative depth) can be inside a free sheet's gap. The screened hybrid's depths can be a few tenths of an eV too large, as its gap is mostly wider than G₀W₀'s and lacks spin–orbit coupling. A substrate or a dielectric would narrow the gap, and make donors and acceptors shallower. A carrier spreads over the cell if its mean weight on the outer half of the atoms is over 60% of that on all. A charge that is only such a carrier isn't counted, and a method that doesn't hold a charge has no value for its levels. A defect that is positive at mid-gap acts as a donor, and one that is negative as an acceptor, while a neutral one may still be a deep trap. There two charges are given where a level lies within 0.1 eV, and a neutral defect's spread carrier counts as given up. The screening length is 2π times the in-plane polarisability. One-electron levels are Kohn–Sham eigenvalues above that method's valence band, aligned by the far atoms with no charge correction. They're among the ten bands on either side of the last filled one, less those that spread over the cell. Without spin or spin–orbit coupling each holds two electrons. HSE06's solid reservoirs have r²SCAN+rVV10's cells, which are scaled to its own minimum unless they hold layers, chains or molecules. In a limit that is rich in one of the host's elements, the monolayer sets the other's, and no further compound is considered. A method in which the monolayer is unstable against its elements has no such limits. Heights count from the bent sheet, and nearest atoms are in Å from the defect's middle, with z along the normal. Moments are Hirshfeld's. A small v is a vacancy.", "notes": ["In the screened hybrid the charge +2 isn't listed as stable, since it's the lowest only at Fermi levels where the perfect sheet itself traps carriers, or within 0.05 eV of those."], "host_values": {"lattice_constants_Å": {"HSE06": [3.598], "r²SCAN+rVV10": [3.577], "rev-vdW-DF2": [3.61]}, "bonds_in_HSE06_Å": {"Ga–S": [2.33], "Ga–Ga": [2.46]}, "band_gap_eV": {"HSE06": 3.24, "screened hybrid": 4.29, "r²SCAN+rVV10": 2.81, "rev-vdW-DF2": 2.43, "r²SCAN+rVV10 with spin–orbit coupling": 2.8, "G₀W₀ from r²SCAN, on HSE06's structure": 4.25}, "valence_band_from_the_vacuum_eV": {"HSE06": -6.78, "screened hybrid": -7.34, "r²SCAN+rVV10": -6.49, "rev-vdW-DF2": -6.45, "r²SCAN+rVV10 with spin–orbit coupling": -6.49}, "static_screening_length_in_r²SCAN+rVV10_Å": 32.8, "carriers_trapped_by_the_perfect_sheet": {"about": "In the same cells and methods, the sheet with no defect was searched for a pair of holes or of electrons that traps itself, from joined atoms and broken bonds, and in HSE06 for a single carrier, from a few distortions. A positive depth means that they are lower trapped than in the band, and a negative one that the state is metastable. No barrier to trapping was calculated, and none of this was checked against a measurement.", "states": [{"carriers": "two electrons", "structure_in_HSE06": "Of the host's atoms, these have drawn together: Ga–Ga from 4.36 to 2.71 Å. Of the host's atoms, these have drawn apart: Ga–S from 2.33 to 3.26 Å and Ga–S from 2.33 to 3.27 Å.", "transition": "(0/-2)", "below_the_conduction_band_eV": {"HSE06": -0.64, "screened hybrid": -0.13, "r²SCAN+rVV10": -0.77}}, {"carriers": "a hole", "structure_in_HSE06": "No bond is made or broken. The largest moment is 0.12 μB, on Ga.", "transition": "(+1/0)", "above_the_valence_band_eV": {"HSE06": -0.27, "screened hybrid": 0.25}}, {"carriers": "two holes", "structure_in_HSE06": "Of the host's atoms, these have drawn apart: Ga–Ga from 2.46 to 4.32 Å.", "transition": "(+2/0)", "above_the_valence_band_eV": {"HSE06": -0.43, "screened hybrid": 0.01, "r²SCAN+rVV10": -0.83}}]}, "formation_energy_eV_per_formula_unit": {"HSE06": -1.55, "r²SCAN+rVV10": -1.46, "rev-vdW-DF2": -1.28}}, "formation_energy_when_neutral_eV": {"from diamond-structure Si and α-S": {"HSE06": 3.41, "r²SCAN+rVV10": 3.59, "rev-vdW-DF2": 3.15}, "on the two limits": "They are lower bounds, since a guest's own compounds with the host's elements may form first, which can raise them by several eV.", "Ga-rich, with Si from diamond-structure Si": {"HSE06": 1.86, "r²SCAN+rVV10": 2.13, "rev-vdW-DF2": 1.87}, "S-rich, with Si from diamond-structure Si": {"HSE06": 3.41, "r²SCAN+rVV10": 3.59, "rev-vdW-DF2": 3.15}}, "charge_with_the_Fermi_level_at_mid_gap": {"HSE06": "0", "screened hybrid": "0", "r²SCAN+rVV10": "0", "rev-vdW-DF2": "0"}, "charges_stable_within_the_gap": {"HSE06": [1, 0, -1], "screened hybrid": [1, 0, -1, -2]}, "charge_transition_levels": [{"transition": "(+2/+1)", "from_the_vacuum_eV": {"HSE06": -7.05, "screened hybrid": -7.24, "r²SCAN+rVV10": -7.18, "rev-vdW-DF2": -7.2, "r²SCAN+rVV10 with spin–orbit coupling": -7.18}, "above_the_valence_band_eV": {"HSE06": -0.28, "screened hybrid": 0.1, "r²SCAN+rVV10": -0.69, "rev-vdW-DF2": -0.76, "r²SCAN+rVV10 with spin–orbit coupling": -0.69}, "below_the_conduction_band_eV": {"HSE06": 3.52, "screened hybrid": 4.2, "r²SCAN+rVV10": 3.49, "rev-vdW-DF2": 3.19, "r²SCAN+rVV10 with spin–orbit coupling": 3.49}, "notes_on_the_results": {"caution": ["In HSE06 and the screened hybrid the perfect sheet's own level for trapped holes is deeper than this one or within 0.2 eV of it, so in this step the defect holds them little better, if at all."]}}, {"transition": "(+1/0)", "from_the_vacuum_eV": {"HSE06": -6.5, "screened hybrid": -6.55, "r²SCAN+rVV10": -6.46, "rev-vdW-DF2": -6.52, "r²SCAN+rVV10 with spin–orbit coupling": -6.46}, "above_the_valence_band_eV": {"HSE06": 0.28, "screened hybrid": 0.79, "r²SCAN+rVV10": 0.04, "rev-vdW-DF2": -0.08, "r²SCAN+rVV10 with spin–orbit coupling": 0.04}, "below_the_conduction_band_eV": {"HSE06": 2.96, "screened hybrid": 3.5, "r²SCAN+rVV10": 2.77, "rev-vdW-DF2": 2.51, "r²SCAN+rVV10 with spin–orbit coupling": 2.77}}, {"transition": "(0/-1)", "from_the_vacuum_eV": {"HSE06": -4.54, "screened hybrid": -4.75, "r²SCAN+rVV10": -4.74, "rev-vdW-DF2": -4.69, "r²SCAN+rVV10 with spin–orbit coupling": -4.74}, "above_the_valence_band_eV": {"HSE06": 2.23, "screened hybrid": 2.59, "r²SCAN+rVV10": 1.76, "rev-vdW-DF2": 1.75, "r²SCAN+rVV10 with spin–orbit coupling": 1.75}, "below_the_conduction_band_eV": {"HSE06": 1.0, "screened hybrid": 1.7, "r²SCAN+rVV10": 1.05, "rev-vdW-DF2": 0.67, "r²SCAN+rVV10 with spin–orbit coupling": 1.05}}, {"transition": "(-1/-2)", "from_the_vacuum_eV": {"HSE06": -3.52, "screened hybrid": -3.47, "r²SCAN+rVV10": -3.53, "rev-vdW-DF2": -3.89, "r²SCAN+rVV10 with spin–orbit coupling": -3.53}, "above_the_valence_band_eV": {"HSE06": 3.25, "screened hybrid": 3.87, "r²SCAN+rVV10": 2.96, "rev-vdW-DF2": 2.55, "r²SCAN+rVV10 with spin–orbit coupling": 2.96}, "below_the_conduction_band_eV": {"HSE06": -0.01, "screened hybrid": 0.43, "r²SCAN+rVV10": -0.16, "rev-vdW-DF2": -0.12, "r²SCAN+rVV10 with spin–orbit coupling": -0.16}}], "agreement_of_the_methods": "HSE06, r²SCAN+rVV10 and rev-vdW-DF2 agree on the sign of the formation energy from the elements, and span 0.44 eV, or 12% of the largest. HSE06, screened hybrid, r²SCAN+rVV10 and rev-vdW-DF2 agree on its charge at mid-gap. From the vacuum, the 4 functionals' (+2/+1) levels span 0.19 eV, or 6% of HSE06's gap. From the vacuum, the 4 functionals' (+1/0) levels span 0.09 eV, or 3% of HSE06's gap. From the vacuum, the 4 functionals' (0/-1) levels span 0.21 eV, or 6% of HSE06's gap. From the vacuum, the 4 functionals' (-1/-2) levels span 0.42 eV, or 13% of HSE06's gap.", "states": [{"charge": 2, "method": "HSE06", "net_spin_μB": 0, "structure": "One Ga lies 1.00 Å outwards and 0.26 Å sideways from a site of Ga, with 3 S at 2.19 (×2) and 2.25 Å. From it, that site's other neighbours are 1 Ga at 3.45 Å. One S lies 1.06 Å inwards and 0.41 Å sideways from a site of S, with 4 Ga at 2.25, 2.50, 2.53 and 2.57 Å. One Si lies 1.48 Å inwards and 0.44 Å sideways from a site of S, with 4 Ga at 2.31, 2.38, 2.42 and 2.45 Å. Of the host's atoms, these have drawn apart: Ga–Ga from 2.46 to 3.52 Å. The sheet bends by 0.5 Å across the cell.", "Bader_charges_e": ["Ga +1.31", "S -1.00", "Si -0.25"], "one_electron_levels_in_the_gap_eV": {"HSE06": ["2.55: empty, 60% on Ga, 36% on S", "2.61: empty, 61% on Ga, 37% on S", "2.76: empty, 62% on Ga, 33% on S, 5% on Si", "2.98: empty, 60% on Ga, 38% on S", "3.14: empty, 62% on Ga, 37% on S", "3.21: empty, 56% on Ga, 39% on S, 5% on Si"], "r²SCAN+rVV10 with spin–orbit coupling": ["2.03 (×2): empty", "2.12 (×2): empty", "2.26 (×2): empty", "2.52 (×2): empty", "2.67 (×2): empty", "2.71 (×2): empty"]}, "charge_correction_eV": 3.22, "nearest_atoms": ["Ga 0.11 1.00 -2.32", "S -1.58 0.06 -1.17", "Si 1.66 -0.65 0.82", "S -0.12 3.15 -2.64", "S 1.91 -0.14 -2.82", "Ga 1.65 -2.48 2.22", "Ga -0.38 0.54 1.06", "Ga 3.59 0.81 0.82", "Ga 1.72 -1.95 -1.26", "Ga -3.88 1.00 -0.98", "Ga -1.81 -2.43 -0.79", "S -3.58 -3.20 -2.05", "S -0.12 2.70 1.80", "S 3.44 2.80 2.02", "S -5.41 -0.21 -2.19", "S -0.06 -3.21 -2.03", "S 5.25 -0.15 2.14", "Ga -3.86 0.86 1.47", "Ga 1.84 4.05 -1.55", "S -3.76 2.87 -2.33"], "next_states_found": [{"higher_by_eV": {"HSE06": 0.08}, "net_spin_μB": 0, "structure": "One Ga lies 1.05 Å outwards and 0.12 Å sideways from a site of Ga, with 3 S at 2.21 Å. From it, that site's other neighbours are 1 Ga at 3.78 Å. One Si lies 1.52 Å inwards and 0.40 Å sideways from a site of S, with 4 Ga at 2.32, 2.36, 2.43 and 2.48 Å. Those two sites are 4.09 Å apart. Of the host's atoms, these have drawn apart: Ga–Ga from 2.46 to 3.50 Å. The sheet bends by 0.4 Å across the cell."}, {"higher_by_eV": {"HSE06": 0.39}, "net_spin_μB": 2, "structure": "One Si lies 1.61 Å inwards from a site of S, with 1 S at 2.23 Å and 3 Ga at 2.45 Å."}]}, {"charge": 1, "method": "HSE06", "net_spin_μB": 1, "structure": "One Si lies 1.44 Å inwards from a site of S, with 1 S at 2.26 Å and 3 Ga at 2.40 Å.", "largest_moments_μB": ["Ga 0.20", "Si 0.18", "Ga 0.16", "S 0.08", "S 0.08"], "Bader_charges_e": ["Si +0.26"], "one_electron_levels_in_the_gap_eV": {"HSE06": ["0.06: up, filled, 48% on Ga, 35% on S, 16% on Si", "0.10: up, filled, 49% on Ga, 34% on S, 17% on Si", "2.89: up, empty, 63% on Ga, 34% on S", "3.08 (×2): up, empty, 60% on Ga, 36% on S", "0.17: down, filled, 49% on Ga, 33% on S, 18% on Si", "1.02: down, empty, 52% on Ga, 31% on S, 17% on Si", "2.94: down, empty, 63% on Ga, 35% on S", "3.12 (×2): down, empty, 60% on Ga, 38% on S"], "r²SCAN+rVV10 with spin–orbit coupling": ["0.07: filled", "0.13: filled", "0.56: empty", "2.48: empty", "2.52: empty", "2.64 (×2): empty", "2.68 (×2): empty"]}, "charge_correction_eV": 0.8, "nearest_atoms": ["Si 0.01 0.00 0.97", "S 0.05 -0.03 -1.29", "Ga -0.05 -2.38 1.27", "Ga 2.04 1.24 1.27", "Ga -2.05 1.18 1.38", "Ga -2.00 1.15 -1.20", "Ga 2.21 1.28 -1.18", "Ga 0.00 -2.55 -1.18"], "next_states_found": [{"higher_by_eV": {"HSE06": 0.12}, "net_spin_μB": 1, "structure": "One Si lies 1.40 Å inwards and 0.44 Å sideways from a site of S, with 4 Ga at 2.29, 2.43 (×2) and 2.48 Å. Of the host's atoms, these have drawn apart: Ga–Ga from 2.46 to 3.50 Å. The sheet bends by 0.3 Å across the cell."}]}, {"charge": 0, "method": "HSE06", "net_spin_μB": 0, "structure": "One S lies 1.13 Å inwards from a site of S, with 1 Si at 2.29 Å and 3 Ga at 2.49 Å. One Si lies 1.18 Å inwards from a site of S, with 1 S at 2.29 Å and 3 Ga at 2.37 Å. Those two sites are 4.60 Å apart, one above the other.", "Bader_charges_e": ["S -1.14", "Si +0.18"], "one_electron_levels_in_the_gap_eV": {"HSE06": ["0.36 (×2): filled, 50% on Ga, 32% on S, 18% on Si", "3.07: empty, 63% on Ga, 35% on S"], "r²SCAN+rVV10 with spin–orbit coupling": ["0.32 (×4): filled", "2.65 (×2): empty"]}, "nearest_atoms": ["S 0.00 0.00 -1.10", "Si 0.00 0.00 1.18", "Ga -2.04 1.18 1.36", "Ga 0.00 -2.36 1.36", "Ga 2.04 1.18 1.36", "Ga 0.00 -2.49 -1.09", "Ga -2.15 1.24 -1.09", "Ga 2.15 1.24 -1.09"], "next_states_found": [{"higher_by_eV": {"HSE06": 0.3}, "net_spin_μB": 0, "structure": "One Si lies 0.43 Å inwards from a site of S, with 3 Ga at 2.33 Å."}]}, {"charge": -1, "method": "HSE06", "net_spin_μB": 1, "structure": "One Si lies on a site of S, with 3 Ga at 2.35 Å.", "largest_moments_μB": ["Si 0.60", "Ga 0.05", "Ga 0.05", "Ga 0.05"], "Bader_charges_e": ["Si -0.20"], "one_electron_levels_in_the_gap_eV": {"HSE06": ["0.02 (×2): up, filled, 63% on S, 36% on Ga", "0.42 (×2): up, filled, 43% on Ga, 34% on S, 23% on Si", "1.14: up, filled, 44% on Si, 35% on Ga, 21% on S", "0.03 (×3): down, filled, 63% on S, 35% on Ga", "0.54 (×2): down, filled, 44% on Ga, 31% on S, 24% on Si", "2.68: down, empty, 44% on Si, 38% on Ga, 18% on S"], "r²SCAN+rVV10 with spin–orbit coupling": ["0.03 (×5): filled", "0.43 (×2): filled", "0.52 (×2): filled", "1.03: filled", "2.25: empty"]}, "charge_correction_eV": 0.77, "nearest_atoms": ["Si 0.00 0.00 2.45", "Ga -1.83 1.06 1.44", "Ga 0.00 -2.12 1.44", "Ga 1.83 1.06 1.44", "S 1.86 -3.21 2.38", "S 3.71 -0.01 2.38", "S 1.85 3.22 2.38", "S -1.85 3.22 2.38", "S -1.86 -3.21 2.38", "S -3.71 -0.01 2.38"], "next_states_found": [{"higher_by_eV": {"HSE06": 1.13}, "net_spin_μB": 1, "structure": "One S lies 1.14 Å inwards from a site of S, with 1 Si at 2.28 Å and 3 Ga at 2.51 Å. One Si lies 1.18 Å inwards from a site of S, with 1 S at 2.28 Å and 3 Ga at 2.37 Å. Those two sites are 4.60 Å apart, one above the other."}]}, {"charge": -2, "method": "HSE06", "net_spin_μB": 0, "structure": "One Si lies 0.54 Å outwards from a site of S, with 3 Ga at 2.38 Å. The sheet bends by 0.2 Å across the cell.", "Bader_charges_e": ["Si -0.11"], "one_electron_levels_in_the_gap_eV": {"HSE06": ["0.05 (×2): filled, 63% on S, 37% on Ga", "0.11: filled, 62% on S, 35% on Ga", "0.19 (×2): filled, 64% on S, 35% on Ga", "0.92 (×2): filled, 44% on Ga, 28% on S, 28% on Si", "1.48: filled, 43% on Si, 38% on Ga, 20% on S"], "r²SCAN+rVV10 with spin–orbit coupling": ["0.04 (×4): filled", "0.12 (×2): filled", "0.20 (×4): filled", "0.90 (×4): filled", "1.39 (×2): filled"]}, "charge_correction_eV": 3.18, "nearest_atoms": ["Si 0.00 0.00 2.99", "Ga 0.00 -1.88 1.53", "Ga -1.63 0.94 1.53", "Ga 1.63 0.94 1.53", "S 1.83 3.20 2.38", "S -1.86 -3.19 2.39", "S -3.69 -0.02 2.38", "S -1.83 3.20 2.38", "S 1.86 -3.19 2.38", "S 3.69 -0.02 2.38"]}], "lowest_neutral_shapes_of_the_search": [{"method": "r²SCAN+rVV10, roughly, in the small cell", "above_the_lowest_eV": 0.0, "net_spin_μB": 0, "structure": "One S lies 1.07 Å inwards from a site of S, with 1 Si at 2.30 Å and 3 Ga at 2.48 Å. One Si lies 1.20 Å inwards from a site of S, with 1 S at 2.30 Å and 3 Ga at 2.35 Å. Those two sites are 4.58 Å apart, one above the other."}, {"method": "r²SCAN+rVV10, roughly, in the small cell", "above_the_lowest_eV": 0.13, "net_spin_μB": 0, "structure": "One Si lies 0.41 Å inwards from a site of S, with 3 Ga at 2.31 Å."}, {"method": "r²SCAN+rVV10, roughly, in the small cell", "above_the_lowest_eV": 0.17, "net_spin_μB": 0, "structure": "One Ga lies 0.99 Å outwards and 0.20 Å sideways from a site of Ga, with 1 Si at 2.24 Å and 2 S at 2.24 Å. From it, that site's other neighbours are 1 Ga at 3.34 Å. One Si lies 1.12 Å inwards and 0.34 Å sideways from a site of S, with 4 Ga at 2.24, 2.37 (×2) and 2.51 Å. Those two sites are 2.33 Å apart. The sheet bends by 0.1 Å across the cell."}, {"method": "r²SCAN+rVV10, roughly, in the small cell", "above_the_lowest_eV": 0.72, "net_spin_μB": 2, "structure": "One Si lies 0.06 Å sideways from a site of S, with 3 Ga at 2.37 (×2) and 2.49 Å."}], "run_times": ["r²SCAN+rVV10 single point in our DFT code (48 atoms): 14 s on 4 vCPUs (AMD EPYC).", "r²SCAN+rVV10 rough relaxations of the search, up to eight in turn, in our DFT code, 18 runs (48 atoms): 31 to 870 s each on 4 vCPUs (AMD EPYC 9755).", "relaxations with a learned potential, and not DFT (48 atoms): 4 s on one shared H100.", "relaxations with the learned potential PET-MAD, and not DFT (48 atoms): 69 s on 16 vCPUs (Intel Xeon).", "r²SCAN+rVV10 single point in our DFT code, 7 runs (144 atoms): 38 to 183 s each on 16 vCPUs (AMD EPYC, AMD EPYC 9755, Intel Xeon 6975P-C).", "r²SCAN+rVV10 relaxation in our DFT code, 12 runs (144 atoms): 108 to 290 s each on 16 vCPUs (AMD EPYC 9755, Intel Xeon 6975P-C).", "HSE06 single point in our DFT code (144 atoms): 14 s on one H200.", "HSE06 relaxation in our DFT code, 16 runs (144 atoms): 13 to 45 s each on one H100.", "HSE06 search for a lower electronic state in our DFT code, 6 runs (144 atoms): 32 to 47 s each on one H100.", "r²SCAN+rVV10 search for a lower electronic state in our DFT code, 7 runs (144 atoms): 220 to 349 s each on 16 vCPUs (AMD EPYC 9755, Intel Xeon 6975P-C).", "screened hybrid single point in our DFT code (144 atoms): 35 s on one H200.", "screened hybrid single point with a search for a lower electronic state in our DFT code, 5 runs (144 atoms): 42 to 110 s each on one H100.", "rev-vdW-DF2 single point in our DFT code (144 atoms): 43 s on 16 vCPUs (AMD EPYC).", "rev-vdW-DF2 relaxation with a search for a lower electronic state in our DFT code, 5 runs (144 atoms): 96 to 772 s each on 16 vCPUs (AMD EPYC 9755, Intel Xeon 6975P-C).", "r²SCAN+rVV10 spin–orbit single point in our DFT code (144 atoms): 12 s on one H200.", "r²SCAN+rVV10 spin–orbit single point with a search for a lower electronic state in our DFT code, 5 runs (144 atoms): 13 to 37 s each on one H100."]}